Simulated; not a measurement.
{"formula": "Sc6PdGe2", "space_group": "P-62m", "property": "magnetic ground state among collinear orders", "method": {"name": "r²SCAN", "program": "dft", "known_error": "On metals with no moment on V to Ni or in an f shell in our tests, it told rightly whether a magnet has a net moment or is an antiferromagnet in 4 of 7, gave moments to 7 of 18 that have no magnetic order, and made weak magnets' moments several times too large. Its competing phases and elements may have used any of our builds. Put on one zero, their energies agreed within 0.13 meV per atom in nine of ten, but about one magnetic run in fifty ended in another state."}, "notes": ["The moments are spins alone, and a site's is that within a sphere whose radius is about 0.4 of its atom's shortest bond.", "A label such as Sc1 counts that element's sites, in the structure's order.", "The polarisation is averaged over about 0.1 eV.", "r²SCAN can give a metal moments that are too large, or that the real one lacks, and can choose the wrong order."], "caution": "Some of these results are doubtful; see the notes after them.", "structure": {"cell": {"a": 7.45, "c": 3.892}, "sites": [["Sc", "3f", 0.4075, 0, 0], ["Sc", "3g", 0.7426, 0, 0.5], ["Pd", "1a", 0, 0, 0], ["Ge", "2d", "1/3", "2/3", 0.5]], "relaxed_in": "r²SCAN", "starting_structure": "a calculated one from the Open Quantum Materials Database"}, "values": {"magnetic_order": "ferromagnetic", "kind_of_order_is_decided_in_this_method": true, "net_moment_μB_per_formula_unit": 3.11, "magnetisation_T": 0.19, "site_moments_μB": {"Sc1": 0.35, "Sc2": 0.23, "Pd": 0.09, "Ge": -0.06}, "spin_polarisation_at_fermi_level_percent": 78, "list_of_orders": [{"order": "parallel spins", "energy_meV_per_magnetic_atom": 0}, {"order": "spins opposed in 2/3 of the Sc2–Sc2 pairs at 4.87 Å (0.2 μB on only 2/3 of the Sc)", "energy_meV_per_magnetic_atom": 28}, {"order": "no moments", "energy_meV_per_magnetic_atom": 65}]}, "ground_state": {"method": "r²SCAN", "program": "dft", "energy_above_hull_meV_per_atom": 62}, "notes_on_the_results": {"notes": ["By their coarse meshes of k-points, the list's energies can be several meV off.", "This is the lowest state found from seven collinear starts. The list's distances and energies, per Sc, are from rougher runs with fewer k-points, on the structure relaxed from parallel spins. With the two compared states relaxed and with the full k-points, the best other state lies 27 meV per Sc higher."]}}